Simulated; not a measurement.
{"material": "amorphous C₆₀H₄₀ at 1.737 g/cm³", "nominal_atomic_percent": {"C": 60.0, "H": 40.0}, "how_its_cells_were_made": "Learned potentials (NEPs) cooled 6 melts of about 140 atoms (starting temperature 4000 K) at 8.8 to 35 K/ps, at the stated density. Of several coolings of each, the amorphous one of lowest energy was annealed by the learned potential PET-MAD. The amorphous ones were 5 from NEP89. VASP, in r²SCAN+rVV10 without spin, then relaxed each glass's atoms at 0 K. Springs hindered gas molecules from forming while it was hot. The density is an input. So fast a quench leaves far more dangling bonds than a real film has, and the composition may really crystallise or unmix.", "remarks": ["Some of these results are doubtful; see the notes after them."], "cells": 5, "density": {"method": "It's an input.", "g_per_cm3": 1.74}, "pressure": {"method": "The static pressure at that density, in r²SCAN+rVV10 by our DFT code.", "known_error": "It was within 1.5 GPa of VASP's in 19 films. It depends on the quench, and isn't a prediction of a deposited film's stress.", "gpa": 4.9}, "thermal_conductivity": {"method": "Calculated by the harmonic theory of Allen and Feldman, in r²SCAN+rVV10 without spin, by our plane-wave PAW DFT code. That relaxed each cell's atoms again at its volume, to 0.003 eV/Å, and found its force constants by perturbation theory, at 500 eV and the k-point (¼, ¼, ¼). They were interpolated to 4×4×4 wavevectors, with the long-ranged forces of the Born charges. Those forces are left out in cells 1, 2, 4 and 5, where the filled and empty levels at that k-point, which may be a defect's, lie within 0.5 eV, and the levels there are smeared by 0.05 eV. A mode's diffusivity sums its couplings to the others by the heat flux, and we gave that sum's delta function a Gaussian's standard deviation of 2.4 to 2.5 meV, which is four spacings of the lower half of the modes. The modes have Bose–Einstein statistics, and the structure is frozen at every temperature. Anharmonicity, the long free paths of sound waves, any electrons' heat and a film's interfaces are left out.", "known_error": "It failed its check, and can read far too low. For 17 films of silicon nitride, silicon and carbon at room temperature, it gave a median 0.7 of the measured value, and 0.4 to 1.0 for eight in ten. It told them apart no better than one constant does. Hydrogenated silicon came out at a third of the measured value, and a bulk diamond-like carbon at under a tenth. Three carbon films read 0.8 to 1.5 at room temperature, and 0.4 to 0.9 at 100 K.", "numerical_tests": "In tests on ten networks' cells, more k-points moved the value at 300 K by 1% or less, and the Born charges' forces by up to 3%. Twice the atoms raised silicon's by 11%. VASP's force constants, with our own sum, agreed within about 1% in one cell.", "at_300_k_w_per_m_k": 0.954, "its_standard_error_over_the_cells": 0.02, "by_cell_at_300_k_w_per_m_k": {"1": 0.993, "2": 0.974, "3": 0.902, "4": 0.914, "5": 0.987}, "thermal_diffusivity_at_300_k_mm2_per_s": 0.54, "by_temperature_w_per_m_k": {"100 K": 0.351, "150 K": 0.544, "200 K": 0.708, "250 K": 0.843, "300 K": 0.954, "400 K": 1.12, "500 K": 1.23, "600 K": 1.3}}, "minimum_thermal_conductivity": {"method": "Cahill and Pohl's formula, for comparison, with the speeds of sound from Voigt's averages of VASP's r²SCAN+rVV10 elastic constants. For those a learned potential proposed how the ions follow a strain.", "known_error": "For 17 films, the value at 300 K was a median 0.75 of the measured one, and 0.55 to 1.5 for eight in ten. It told them apart no better than one constant does.", "longitudinal_and_transverse_speeds_km_per_s": [8.8, 4.73], "at_300_k_w_per_m_k": 1.8, "at_high_temperature_w_per_m_k": 2.7}, "thermodynamics": {"method": "Our harmonic sums over the same r²SCAN+rVV10 modes of our DFT code, at constant volume.", "known_error": "They weren't checked against measurements. They leave out anharmonicity, expansion, the glass transition and the configurational entropy.", "heat_capacity_j_per_g_k": {"100 K": 0.255, "150 K": 0.441, "200 K": 0.63, "250 K": 0.823, "300 K": 1.02, "400 K": 1.38, "500 K": 1.68, "600 K": 1.93}, "vibrational_entropy_at_300_k_j_per_k_and_mole_of_atoms": 5.8, "zero_point_energy_mev_per_atom": 223.0}, "vibrations": {"method": "Our sums over the same harmonic r²SCAN+rVV10 modes and Allen–Feldman diffusivities of our DFT code, with the cells pooled. A participation ratio is 1 where all atoms share a mode's energy equally.", "known_error": "They weren't checked against measurements. In four cells of various glasses, VASP's wavenumbers agreed within about 5 cm⁻¹ (root mean square). So small a cell describes the lowest band poorly, and overstates a localised mode's participation ratio.", "columns": ["per cent of the modes", "their mean diffusivity in mm²/s", "per cent of the conductivity at 300 K", "their mean participation ratio at Γ", "per cent of the infrared intensity at Γ, by the Born charges of cell 3"], "by_wavenumber_per_cm": {"0 to 200": [6.0, 0.883, 30.8, 0.28, 0.5], "200 to 400": [10.3, 0.633, 32.8, 0.35, 3.0], "400 to 600": [9.9, 0.535, 20.1, 0.38, 6.2], "600 to 800": [9.9, 0.421, 10.7, 0.32, 11.6], "800 to 1000": [11.5, 0.195, 3.5, 0.21, 9.6], "1000 to 1200": [9.9, 0.138, 1.2, 0.22, 7.3], "1200 to 1400": [15.2, 0.105, 0.7, 0.18, 14.6], "1400 to 1600": [10.9, 0.057, 0.2, 0.11, 24.2], "1600 to 1800": [3.2, 0.038, 0.0, 0.06, 11.5], "2800 to 3000": [0.9, 0.0, 0.0, 0.01, 0.4], "3000 to 3200": [9.4, 0.004, 0.0, 0.02, 8.9], "3200 to 3400": [3.0, 0.002, 0.0, 0.01, 2.1]}}, "notes_on_the_results": {"remarks": ["1 of the 6 melts ended with crystallites or stacked layers, and is left out.", "The cells together hold free molecules, which a real film might lose: 2 CH4."]}, "run_times": ["r²SCAN+rVV10 relaxation, perturbation theory and Allen–Feldman sums in our DFT code, 4 runs (140 atoms): 601 to 684 s each on 16 vCPUs (AMD EPYC).", "r²SCAN+rVV10 relaxation, perturbation theory with a field and Allen–Feldman sums in our DFT code (140 atoms): 708 s on 16 vCPUs (AMD EPYC)."]}